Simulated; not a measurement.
{"film": "amorphous In–Ga–Zn oxide (In:Ga:Zn = 1:3:2)", "defect": "an oxygen vacancy", "method": "Plane-wave PAW DFT in VASP 6.6.1, with the potentials In_d, Ga_d_GW, Zn, O and H, at 450 eV, in a periodic amorphous cell of about 72 metal atoms, made self-consistent at the one k-point (¼, ¼, ¼). Each run begins with a rough one in PBEsol, which in a charged cell gives a BRMIX warning, as it starts from neutral atoms. Every run is a single point at a structure that r²SCAN relaxed in our DFT code, in a cell that a learned potential had quenched. A defect's structure is a minimum from a search about one site. It needn't be the lowest there, nor its charge the stable one. The cell has one defect for about 100 O, and a uniform background cancels any charge. Its O are matched to the perfect film's by the least movement, which also names any vacant site, and a distance from the defect is from the nearest of that site and its H. r²SCAN and LAK are meta-GGAs, and HSE06 is a screened hybrid. A shift is a core electron's binding energy, as XPS sees it, less its element's mean in the perfect cell. An initial-state shift has no hole, and is that of the depth of r²SCAN's 1s level, for the metals too. A shift with the hole comes from the cost in total energy of taking an electron from one atom's O 1s, In 3d, Ga 2p or Zn 2p shell and out of the cell, while the valence electrons relax, without spin, and the atoms and the other core electrons are held. That cost less the 1s level's depth is set against its mean over eight O, or two atoms of that metal, drawn at random from the perfect cell, and the difference is added to the initial-state shift. A defect's cell is aligned with the perfect one on the levels of the half of the atoms that lie furthest from the defect. The atoms described are any hydroxyl's O, the nearest metal to any H on metal and, where electrons are trapped, the nearby metal or pair of metals whose spheres gain most s electrons in r²SCAN. Beside an H, those must also match the metals that hold the electrons in our DFT code. If that leaves no O or no metal, the most changed one is added, which is that within 4 Å whose 1s level the defect moves most, up or down. In, Ga and Zn count as bonded to O within 2.65, 2.35 and 2.5 Å, and to H within 2.45, 2.2 and 2.25, and H to O within 1.3.", "film's_making": "The film is modelled by 8 cubic, periodic and stoichiometric cells of 168 atoms, with no surface and no hydrogen of their own. A learned potential cooled each from a melt, at 10 K/ps from 1,900 to 700 K, at no pressure. r²SCAN relaxed the cells to zero pressure, though a cube keeps a shear stress of about 1 GPa, and aged them: it put a vacancy (neutral, and +2) or a proton at each O, or a hydride beside each metal atom, relaxed, undid that and relaxed again, and kept any form that was over 0.04 eV lower with no O–O or metal–metal bond. A wider search can still find lower ones. A sputtered or ALD film isn't made so, and its structure may differ.", "known_errors": "An initial-state shift can have the wrong sign beside a defect: in our first 450 or so defects, r²SCAN's hole added 0.4 to 1.0 eV at a hydroxyl, and took 0.3 to 1.0 eV from a metal with trapped electrons, 0.2 ± 0.1 from a hydride's metal and 0.1 ± 0.2 from an O beside a vacancy. Beside a charged defect that was alone, with no free carriers, the shifts would be roughly 0.2 eV higher for each positive charge and lower for each negative one, which can be 100% of them, and that isn't added. The few drawn atoms leave the zero of the shifts with a hole unsure by about 0.04 eV, or 8% of a shift of 0.5 eV. In five defects' cells, a cutoff of 600 eV or four k-points moved r²SCAN's shifts by at most 0.01 eV, or 2% of their mean size. Between gases, such shifts were within about 5% of those of PySCF with all electrons, though each metal had only two or three gases. No larger cell was tried, and no second code has repeated a film.", "lab_check": "Against hydroxyls' measured O 1s shifts in eight crystalline hydroxides and oxyhydroxides, r²SCAN's were 14% (0.16 eV) off on average, mostly too small, which passes our bar of 25%. LAK's and HSE06's were 12% off. In amorphous InGaZnO₄, ZnGa₂O₄ and ZnAl₂O₄, seven separations of O 1s from a metal's line, less the same in that metal's own oxide, were 92% (0.23 eV) off in r²SCAN, which misses that bar, though the sources themselves scatter by 0.1 to 0.3 eV. The shifts of metal–metal bonds in GaSe and InSe had the right sign and were 33% too small, but are too few for a test. No shift at a vacancy or a hydride was checked.", "series": "XPS shifts: oxygen vacancies in amorphous In–Ga–Zn oxide (In:Ga:Zn = 1:3:2)", "cell": {"name": "cell 8, site 146", "atoms_with_no_defect": "In12 Ga36 Zn24 O96", "side_Å": 12.84, "film's_density_g/cm³": 5.48}, "charge": "+2", "metals_about_the_vacant_site_in_the_perfect_film": "In2GaZn", "atoms_within_4_Å_of_the_defect_or_described_below,_by_their_numbers_in_this_cell,_xyz_in_Å": "the vacant site: 0.00 0.00 0.00; O 111: 1.02 -1.78 0.35; Zn 48: 0.36 -1.57 -1.54; In 11: -2.22 0.22 0.52; In 9: 1.69 -0.19 1.54; O 109: 0.36 1.61 -1.96; O 131: -1.34 -0.46 2.27; O 110: -1.49 2.31 0.29; O 81: 2.67 0.75 -0.03; Ga 15: 0.06 2.87 -0.65; O 102: -0.71 -0.69 -2.87; O 89: -2.70 -1.56 -0.67; Ga 38: -1.31 1.06 -2.73; O 130: 1.37 1.51 2.56; O 86: -2.77 0.85 -1.59; Zn 54: 2.92 -0.10 -1.62; Ga 27: 0.27 -3.53 0.41; O 136: 1.97 -1.44 -2.77; Zn 61: -0.55 -2.28 2.95; O 156: 0.09 -3.52 -1.45; O 87: -1.26 -3.37 1.36", "atoms": [{"line": "O 1s of atom 110", "is": "the most changed O within 4 Å", "neighbours_(and_how_many_O_each_metal_has)": "Ga at 1.90 Å (4 O), Zn at 2.10 Å (4 O), In at 2.22 Å (5 O), In at 2.26 Å (6 O)", "from_the_defect_Å": 2.76, "in_the_perfect_film": "Ga at 1.93 Å (4 O), Zn at 2.01 Å (4 O), In at 2.18 Å (6 O), In at 2.20 Å (6 O)", "moved_from_there_Å": 0.2, "initial-state_shift_in_r²SCAN_eV": 0.38, "of_which_the_change_from_the_perfect_film_eV": 0.61, "shift_with_the_hole_eV": {"r²SCAN": 0.06, "LAK": 0.09, "HSE06": 0.1}}, {"line": "In 3d of atom 11", "is": "the most changed metal within 4 Å", "neighbours": "O at 2.03, 2.07, 2.19, 2.22 and 2.27 Å; nearest metal Ga at 3.05 Å", "from_the_defect_Å": 2.29, "in_the_perfect_film": "O at 2.08, 2.08, 2.20, 2.20, 2.22 and 2.42 Å; nearest metal Ga at 3.05 Å", "moved_from_there_Å": 0.15, "initial-state_shift_in_r²SCAN_eV": 0.41, "of_which_the_change_from_the_perfect_film_eV": 0.72, "shift_with_the_hole_eV": {"r²SCAN": 0.35, "LAK": 0.35, "HSE06": 0.36}}], "other_atoms_within_4_Å": {"columns": "the atom (and its neighbours), its distance from the defect in Å, its initial-state shift in r²SCAN, and the change in that from the perfect film, in eV", "rows": ["O 111 (InGaZn, was In2Ga) 2.08 0.61 0.59", "Zn 48 (4 O) 2.23 0.49 0.35", "In 9 (4 O, was 5 O) 2.30 0.16 0.41", "O 109 (InGa2) 2.57 0.77 0.56", "O 131 (InGaZn) 2.68 0.25 0.59", "O 81 (InZn2) 2.77 -0.16 0.08", "Ga 15 (4 O) 2.95 0.78 0.59", "O 102 (InGaZn) 3.04 0.05 0.39", "O 89 (In2Ga) 3.19 0.20 0.19", "Ga 38 (4 O, was 5 O) 3.21 0.29 0.36", "O 130 (InZn2) 3.27 -0.55 0.44", "O 86 (InGa2Zn) 3.31 0.42 0.46", "Zn 54 (3 O) 3.34 0.86 0.09", "Ga 27 (4 O) 3.56 0.40 0.39", "O 136 (InGaZn2) 3.69 0.39 0.07", "Zn 61 (5 O) 3.77 0.28 0.14", "O 156 (Ga2Zn2, was Ga2Zn) 3.80 0.54 0.22", "O 87 (InGaZn2) 3.84 0.27 0.11"]}, "initial-state_shifts_in_r²SCAN_of_the_cell's_95_O": {"mean_change_from_the_perfect_film_of_the_12_within_4_Å_eV": 0.36, "greatest_eV": {"here": 1.01, "at_the_same_sites_in_the_perfect_film": 1.01}, "number_over_+0.8_eV": {"here": 2, "at_the_same_sites_in_the_perfect_film": 2}}, "rough_addition_to_the_shifts_beside_the_defect_if_it_were_alone,_with_no_background_or_free_carriers,_as_a_point_charge_in_the_film's_calculated_static_permittivity_eV": 0.46, "mean_seconds_for_one_hole_on_16_vCPUs,_with_the_last_two_starting_from_r²SCAN's_orbitals": {"the start in PBEsol": 236, "r²SCAN": 372, "LAK": 386, "HSE06": 2386}, "run_times": ["r²SCAN ground state, with core levels and field gradients, in VASP, 2 runs (167 to 168 atoms): 898 to 935 s each on 16 vCPUs (AMD EPYC, Intel Xeon).", "single points with a core hole in r²SCAN, then LAK, then HSE06, in VASP, 2 runs (167 atoms): 3,059 to 3,706 s each on 16 vCPUs (AMD EPYC).", "LAK ground state, with core levels and field gradients, in VASP (167 atoms): 727 s on 16 vCPUs (Intel Xeon).", "HSE06 ground state, with core levels and field gradients, in VASP (167 atoms): 2,564 s on 16 vCPUs (Intel Xeon)."]}